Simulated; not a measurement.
{"formula": "Ca2MgAs2", "space_group": "Cmc2_1", "property": "quasiparticle band gap", "method": {"name": "G₀W₀ from r²SCAN, without phonons or spin–orbit coupling, but for the values that name the coupling", "program": "dft", "known_error": "In our tests on 44 semiconductors without heavy atoms, none an oxide, G₀W₀ from r²SCAN missed the measured band gap by 0.15 eV on average, and was more often too wide."}, "notes": ["For the gap with spin–orbit coupling, each band edge is moved as the coupling moves it in r²SCAN.", "The DFT code gives the quasiparticle levels, and our own scripts extrapolate them in plane waves and k-points and interpolate them onto a denser mesh of k-points.", "Coordinates of k are in the reciprocal axes of the conventional cell."], "values": {"band_gap_eV": 2.45, "gap_type": "indirect", "valence_top_at": "Γ", "conduction_bottom_at": "zone-boundary point k = (0, 1, 0)", "least_direct_gap_eV": 2.68, "least_direct_gap_at": "near k = (0, 0.5, 0)", "numerical_error_eV": 0.06, "quasiparticle_weight_at_valence_top": 0.77, "quasiparticle_weight_at_conduction_bottom": 0.78, "gap_between_the_same_states_in_r²SCAN_eV": 1.61, "gap_between_the_same_states_with_bare_exchange_eV": 7.2, "band_gap_with_spin_orbit_eV": 2.39, "least_direct_gap_with_spin_orbit_eV": 2.64}, "structure": {"cell": {"a": 4.284, "b": 16.198, "c": 7.205}, "sites": [["Ca", "4a", 0, 0.0345, 0], ["Ca", "4a", 0, 0.2013, 0.3364], ["Mg", "4a", 0, 0.4022, 0.157], ["As", "4a", 0, 0.1767, 0.7513], ["As", "4a", 0, 0.4383, 0.7918]], "relaxed_in": "r²SCAN+rVV10", "starting_structure": "a calculated one, made by putting other elements into a structure from the Materials Project or the Crystallography Open Database and relaxing it with the learned potential PET-OMat"}, "ground_state": {"method": "r²SCAN+rVV10", "program": "dft", "energy_above_hull_meV_per_atom": 0, "band_gap_eV": 1.59, "magnetic_order": "none"}, "notes_on_the_results": {"notes": ["G₀W₀ starts from r²SCAN without rVV10, whose gap on this structure is 1.61 eV.", "On 36 k-points, with the screening and the empty bands cut off at 100 eV, G₀W₀'s gap is an unconverged 2.33 eV. Extrapolating the mesh, from 20 and 36 points, changes that by +0.02 eV. Extrapolating the basis, by runs with harder PAW files and cutoffs of up to 260 eV on a coarser mesh, and by a remainder that is fitted to higher cutoffs in small cells, changes it by +0.10 eV. The numerical error is about ±0.06 eV, mostly from the basis."]}, "run_times": {"this_property": ["G₀W₀@r²SCAN quasiparticle energies with their ground state, 4 runs (10 atoms): from 10 s (4 k-points, 628 bands, 100 eV screening cutoff) to 89 s (20 k-points, 628 bands, 100 eV screening cutoff) on 4 vCPUs (Intel Xeon), summing to 2.6 min.", "G₀W₀@r²SCAN quasiparticle energies with their ground state, 2 runs (10 atoms): 46 s (4 k-points, 2,440 bands, 260 eV screening cutoff) and 55 s (36 k-points, 628 bands, 100 eV screening cutoff) on 16 vCPUs (Intel Xeon).", "r²SCAN+rVV10 single point with band energies, 2 runs (10 atoms, 48 k-points): 11 s (bands at 2 k-points) and 16 s (bands at 17 k-points) on 4 vCPUs (Intel Xeon).", "r²SCAN single point, 2 runs (10 atoms): 10 s (48 k-points) and 23 s (162 k-points) on 4 vCPUs (AMD EPYC).", "r²SCAN single point with band energies, 4 runs (10 atoms, 48 k-points): from 9 s (bands at 7 k-points) to 32 s (bands at 67 k-points) on 4 vCPUs (AMD EPYC), summing to 66 s.", "r²SCAN+SOC single point with band energies (10 atoms, 48 k-points, with a search for the band edges over many further k-points): 40 s on 16 vCPUs (Intel Xeon).", "r²SCAN single point with band energies (10 atoms, 48 k-points, bands at 2 k-points): 11 s on 4 vCPUs (Intel Xeon).", "Together these used 57 vCPU-minutes."]}}